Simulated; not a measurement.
{"formula": "Zr4AlC2Bi", "space_group": "P-6m2", "property": "Bader charges", "method": {"name": "r²SCAN, with Bader's analysis of the density", "program": "our DFT code", "known_error": "In our tests on over 100 crystals, our DFT code's and VASP's mean charges of an element differed by 0.01 e in the median, and by about 0.3 e at most, in perchlorates, where our DFT code's match a calculation with all the electrons."}, "notes": ["A Bader charge is not an oxidation state: in a salt it's usually smaller, and in an alloy it also counts how the atoms share the space.", "Our own script averages the atoms' charges, and gives any maximum of the density on a bond between two like atoms of a non-metal or metalloid to those atoms.", "Electrons between the atoms, as in an electride, count as an atom's unless the density has a maximum there.", "The values leave out spin–orbit coupling."], "values": {"mean_charges_e": {"Zr": 1.57, "Al": -0.96, "C": -2.22, "Bi": -0.9}, "mean_basin_volumes_Å3": {"Zr": 14.5, "Al": 26.6, "C": 15.1, "Bi": 29.7}}, "structure": {"cell": {"a": 3.386, "c": 14.557}, "sites": [["Zr", "2g", 0, 0, 0.331], ["Zr", "2h", "1/3", "2/3", 0.161], ["Al", "1a", 0, 0, 0], ["C", "2i", "2/3", "1/3", 0.2472], ["Bi", "1d", "1/3", "2/3", 0.5]], "relaxed_in": "r²SCAN", "starting_structure": "a calculated one from the Open Quantum Materials Database"}, "ground_state": {"method": "r²SCAN", "program": "our DFT code", "energy_above_hull_meV_per_atom": 45, "magnetic_order": "none"}, "run_times": {"this_property": ["Our DFT code, r²SCAN single point with Bader charges (8 atoms, 900 k-points): 19 s on 4 vCPUs (AMD EPYC)."]}}